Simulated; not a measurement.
{"formula": "LaMgPd2Si2", "space_group": "P-3m1", "property": "electric field gradients and quadrupole couplings", "method": {"name": "r²SCAN", "program": "our DFT code", "known_error": "In our tests on 74 crystals, 83 quadrupole couplings of various elements lay typically 10% from the measured ones, and within 25% four times in five, though small ones can be far off."}, "notes": ["The gradients are for atoms at rest. Vzz is the tensor's principal value of largest size. A coupling is the size of eQVzz/h, for the isotope's tabulated quadrupole moment Q (Stone, IAEA, INDC(NDS)-0833, 2021).", "The gradient at Pd is what is left of large parts that cancel. In our repeats of gradients over 0.3 × 10²¹ V/m² that passed our other checks, our DFT code's and VASP's sizes differed by over a quarter at 3 of 36 sites of Pd and 12 of 55 of Pt."], "caution": "Some of these results are doubtful; see the notes after them.", "structure": {"cell": {"a": 4.272, "c": 7.133}, "sites": [["La", "1a", 0, 0, 0], ["Mg", "1b", 0, 0, 0.5], ["Pd", "2d", "1/3", "2/3", 0.3376], ["Si", "2d", "1/3", "2/3", 0.7119]], "relaxed_in": "r²SCAN", "starting_structure": "a calculated one from the Alexandria database"}, "values": {"sites": {"La": {"Vzz_1e21_V_per_m2": -2.21, "asymmetry": 0.0, "Vzz_axis": "along c (towards a neighbouring Mg)", "isotope": "139La", "quadrupole_coupling_size_MHz": 11.0, "highest_NQR_line_MHz": 2.36}, "Mg": {"Vzz_1e21_V_per_m2": 0.81, "asymmetry": 0.0, "isotope": "25Mg", "quadrupole_coupling_size_MHz": 3.9, "highest_NQR_line_MHz": 1.17}, "Pd": {"Vzz_1e21_V_per_m2": 3.24, "asymmetry": 0.0, "isotope": "105Pd", "quadrupole_coupling_size_MHz": 51.7, "highest_NQR_line_MHz": 15.5}, "Si": {"Vzz_1e21_V_per_m2": 1.34, "asymmetry": 0.0}}}, "ground_state": {"method": "r²SCAN", "program": "our DFT code", "energy_above_hull_meV_per_atom": 37, "magnetic_order": "none"}, "notes_on_the_results": {"notes": ["At Mg, Pd and Si, a coarser mesh of k-points may change the gradient by up to a quarter, or by 0.04 × 10²¹ V/m² where it is small."]}, "run_times": {"this_property": ["Our DFT code, r²SCAN single point with electric field gradients (6 atoms, 4,356 k-points): 13 s on 16 vCPUs (AMD EPYC).", "Our DFT code, r²SCAN single point with electric field gradients (6 atoms, 2,025 k-points): 20 s on 4 vCPUs (AMD EPYC).", "Together these used 4.8 vCPU-minutes."]}}